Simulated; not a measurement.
{"material": "amorphous SiO₂/largely crystalline HfO₂ with an oxide layer of 75% U and 25% Te", "family": "dipole layers between amorphous silica and largely crystalline hafnia", "design": {"dopant": "Te", "codopant": "U", "share": 75}, "added_cations_1e14_per_cm2": {"Te": 1.81, "U": 5.44}, "method": "Learned potentials made this structure. NEP89 quenched the two films, and PET-MAD relaxed them, and then, with every mass set to 25 u, melted the middle of the stack at 5000 K, held it at 3200 K for 4.5 ps, cooled it to 1400 K in 9 ps and then to 100 K, and relaxed it. r²SCAN at 500 eV (PAW, Γ point, dipole correction) then relaxed it for up to 12 steps, towards 0.12 eV/Å. Atoms tagged 0 stayed where the potentials put them, and those tagged 2 moved as one body. The undoped stacks' and crystalline oxides' values were calculated beforehand in the DFT code, with the same PAW files. A threshold shift is the vacuum step of a blank, which is the same stack with a layer of HfO₂, less this stack's.", "check_against_measurements": "This method missed its check: for six elements, differences between mean shifts were 0.32 V off, where 0.25 was allowed and predicting no change gives 0.44. That supports a large change's direction, and not its size. The other quantities are unchecked. No measured shift was compared for Te. No measured shift was compared for U.", "limits": "There is no silicon channel, gate metal or fixed charge, and the layer was put at the interface by hand. The potentials have no explicit long-range electrostatics. PET-MAD's energies favour large dipoles more than r²SCAN's do, so it probably exaggerates differences between layers. The slab's free faces can set its gap. The melt's height is fixed by an assumed volume for each oxide, which the added thickness mostly repeats.", "note": "This is one small glass. Its step scatters from glass to glass by 0.6 to 1.2 V, depending on the layer, so only the mean of many is a prediction. A state's shares are as the DFT code divides it among the atoms, and another division would give other shares.", "zero_of_the_shifts": "The blank only adds HfO₂ to HfO₂, which should shift nothing, yet its vacuum step lies 0.26 ± 0.05 V from that of the stack with no layer, for an unknown cause. So the zero of these shifts is unsure by about that much, and those from the blank were mostly more negative than the measured ones.", "threshold_shift_of_all_cells_V": {"mean": -0.305, "standard_error": 0.071, "cells": 121, "mean_from_the_stack_with_no_layer": -0.029}, "r2SCAN": {"vacuum_step_hafnia_less_silica_eV": -0.516, "slab_gap_eV": 1.645, "highest_filled_state_shares": {"O": 0.92, "Si": 0.0, "Hf": 0.06, "U": 0.01, "Te": 0.0}, "lowest_empty_state_shares": {"O": 0.09, "Si": 0.0, "Hf": 0.0, "U": 0.91, "Te": 0.0}, "threshold_shift_V": -1.338, "largest_force_left_eV_per_angstrom": 0.061, "dopants": {"Te": {"effective_coordination_number": 3.24, "oxygen_bond_angstrom": 1.906, "share_of_its_oxygens_on_Si": 0.57, "share_of_its_oxygens_on_Hf": 0.0}, "U": {"effective_coordination_number": 4.05, "oxygen_bond_angstrom": 1.975, "share_of_its_oxygens_on_Si": 0.15, "share_of_its_oxygens_on_Hf": 0.59}}, "Si_O_Si_bridges": 43, "oxygens_on_one_Si": 10, "O_O_bonds": 0}, "structure_from_the_learned_potentials": {"cell_angstrom": [10.5, 10.5, 30.0], "elements": "O O O O O O O O O O Si O O Si O Si O Si Si Si O O Si O Si Si O O O O O O O O O Si Si Si Si O O O O Si Si Si Si O O O O O O Si O Si Si Si O Si Si O O O Si O O O O O O O Hf O O Hf O O O Hf Hf O Hf O Hf Hf Hf Hf O Hf O O Hf O O O Hf Hf Hf O O O O O O O O O O O O Hf Hf O Hf Hf O O O Hf O O Hf O O O O O Hf O O O O O O Hf O O Hf O O O O Hf O U Te O O O O O O O O U O O U O O O O O O O O U O Te O O U U", "tags": "000000101001100110010111001110000001011111110011010100101011101010111111111211222211112211212122112222211112221211221211111121212122122122112222111111111111111111111111111111", "positions_angstrom": [[5.554, 1.892, 6.054], [6.562, 4.452, 5.546], [10.26, 9.547, 7.492], [0.335, 1.472, 8.61], [4.855, 10.169, 7.419], [3.696, 0.195, 5.078], [9.943, 4.841, 11.356], [0.95, 10.071, 5.165], [1.419, 8.564, 12.326], [6.982, 8.707, 7.52], [5.445, 3.518, 6.348], [2.907, 8.517, 10.146], [8.791, 3.34, 16.638], [2.313, 3.588, 5.982], [0.058, 5.784, 7.757], [3.46, 7.242, 9.31], [1.973, 5.031, 12.212], [0.138, 5.9, 6.143], [1.889, 1.726, 8.214], [2.389, 8.314, 16.465], [4.656, 7.613, 8.324], [2.342, 6.741, 8.257], [0.94, 7.958, 13.789], [8.234, 3.935, 9.369], [2.177, 0.62, 5.538], [10.296, 10.442, 8.82], [1.214, 6.953, 21.272], [3.706, 3.494, 10.827], [9.27, 2.254, 11.157], [8.821, 9.131, 5.461], [3.919, 3.954, 5.89], [5.776, 3.847, 7.938], [0.394, 7.495, 5.793], [2.238, 0.575, 7.146], [6.264, 9.827, 5.278], [5.736, 0.074, 11.03], [7.304, 8.705, 5.906], [3.262, 1.945, 10.987], [1.054, 6.06, 8.973], [0.216, 6.554, 13.364], [8.823, 0.164, 9.464], [6.216, 5.335, 10.066], [5.381, 9.523, 17.514], [2.771, 4.808, 10.829], [7.601, 5.665, 5.988], [6.919, 4.729, 8.742], [8.492, 0.841, 10.919], [2.12, 1.929, 12.145], [7.612, 5.646, 7.611], [3.692, 6.083, 10.423], [9.173, 5.46, 5.542], [8.745, 10.28, 12.102], [2.057, 3.175, 7.529], [10.387, 9.056, 5.949], [0.652, 9.758, 10.016], [5.102, 0.3, 5.934], [6.374, 5.233, 11.716], [5.566, 8.991, 8.284], [1.59, 4.71, 9.696], [1.374, 8.502, 10.713], [8.802, 3.783, 10.88], [7.103, 7.134, 5.451], [5.255, 4.763, 12.75], [1.957, 2.213, 5.116], [0.414, 5.097, 12.679], [1.336, 4.87, 5.632], [5.736, 9.578, 9.751], [6.767, 6.726, 12.162], [4.404, 0.88, 11.368], [0.619, 7.141, 10.141], [2.761, 1.496, 9.53], [6.897, 1.181, 10.843], [4.743, 3.259, 18.642], [9.154, 1.537, 14.256], [8.391, 2.034, 21.346], [1.246, 7.32, 23.39], [7.921, 8.335, 13.738], [1.555, 4.344, 20.883], [8.245, 5.954, 24.866], [9.996, 4.655, 24.494], [4.748, 2.071, 23.393], [4.748, 5.952, 24.862], [2.175, 0.988, 17.775], [6.923, 0.465, 15.367], [5.781, 7.592, 16.476], [7.939, 8.824, 19.735], [6.494, 9.904, 24.492], [6.498, 4.658, 24.493], [2.802, 7.272, 19.413], [6.736, 1.009, 20.658], [6.494, 8.431, 23.1], [4.663, 4.765, 20.048], [1.245, 2.069, 23.394], [5.177, 8.961, 14.986], [1.244, 8.76, 24.915], [8.244, 0.702, 24.869], [4.477, 8.534, 19.177], [9.846, 0.576, 20.711], [9.994, 9.906, 24.493], [2.997, 3.181, 23.108], [9.996, 3.181, 23.106], [8.243, 8.761, 24.912], [4.749, 3.511, 24.919], [8.258, 4.732, 21.156], [3.189, 3.651, 14.421], [6.144, 7.331, 18.872], [8.447, 0.558, 19.094], [4.742, 0.702, 24.864], [9.996, 8.431, 23.103], [2.996, 8.432, 23.102], [9.858, 3.085, 19.391], [8.245, 7.319, 23.387], [3.003, 5.924, 20.82], [7.626, 8.435, 16.324], [4.745, 7.32, 23.388], [2.997, 4.655, 24.495], [7.933, 4.939, 14.388], [1.246, 5.95, 24.863], [0.958, 2.098, 16.781], [6.469, 5.976, 20.575], [1.13, 1.675, 21.344], [1.156, 8.141, 17.464], [0.566, 7.61, 19.305], [4.746, 7.129, 21.196], [8.247, 3.512, 24.919], [10.167, 9.109, 20.215], [9.993, 5.902, 22.907], [10.38, 5.68, 19.168], [8.246, 2.069, 23.394], [4.785, 1.767, 21.278], [1.245, 3.509, 24.922], [2.988, 0.653, 22.908], [4.669, 6.39, 15.024], [2.996, 5.904, 22.908], [9.991, 0.653, 22.909], [2.973, 1.099, 20.788], [4.745, 8.76, 24.916], [6.493, 0.654, 22.908], [9.664, 1.83, 17.803], [3.145, 10.116, 19.509], [1.243, 0.701, 24.867], [6.497, 5.903, 22.905], [6.498, 3.182, 23.105], [2.994, 9.907, 24.493], [0.607, 0.736, 18.952], [4.858, 0.152, 15.832], [2.178, 2.146, 14.091], [3.688, 0.972, 14.235], [10.413, 9.002, 14.467], [6.786, 5.866, 16.393], [2.995, 2.34, 19.172], [4.18, 1.598, 17.018], [9.444, 0.178, 16.583], [2.692, 9.964, 16.441], [7.56, 4.074, 11.903], [8.585, 9.778, 15.117], [9.034, 7.615, 18.479], [4.735, 4.257, 16.951], [5.235, 4.616, 14.956], [0.058, 3.909, 13.716], [6.209, 2.982, 14.84], [7.464, 5.119, 18.864], [8.158, 10.024, 21.317], [2.115, 7.809, 14.919], [7.853, 7.329, 21.1], [6.116, 9.498, 12.199], [9.841, 6.036, 16.216], [8.67, 5.664, 17.507], [5.974, 9.69, 20.061], [7.702, 8.417, 11.898], [3.765, 7.706, 17.131], [6.284, 2.236, 19.097], [10.112, 4.443, 20.904], [8.557, 3.261, 14.457]]}, "structure_after_r2SCAN": {"cell_angstrom": [10.5, 10.5, 30.0], "elements": "O O O O O O O O O O Si O O Si O Si O Si Si Si O O Si O Si Si O O O O O O O O O Si Si Si Si O O O O Si Si Si Si O O O O O O Si O Si Si Si O Si Si O O O Si O O O O O O O Hf O O Hf O O O Hf Hf O Hf O Hf Hf Hf Hf O Hf O O Hf O O O Hf Hf Hf O O O O O O O O O O O O Hf Hf O Hf Hf O O O Hf O O Hf O O O O O Hf O O O O O O Hf O O Hf O O O O Hf O U Te O O O O O O O O U O O U O O O O O O O O U O Te O O U U", "tags": "000000101001100110010111001110000001011111110011010100101011101010111111111211222211112211212122112222211112221211221211111121212122122122112222111111111111111111111111111111", "positions_angstrom": [[5.554, 1.892, 6.054], [6.562, 4.452, 5.546], [10.26, 9.547, 7.492], [0.335, 1.472, 8.61], [4.855, 10.169, 7.419], [3.696, 0.195, 5.078], [9.892, 4.828, 11.291], [0.95, 10.071, 5.165], [1.357, 8.536, 12.304], [6.982, 8.707, 7.52], [5.445, 3.518, 6.348], [2.896, 8.5, 10.144], [8.58, 3.238, 16.518], [2.313, 3.588, 5.982], [0.058, 5.784, 7.757], [3.461, 7.227, 9.311], [1.903, 5.024, 12.201], [0.138, 5.9, 6.143], [1.889, 1.726, 8.214], [2.201, 8.273, 16.4], [4.656, 7.613, 8.324], [2.35, 6.721, 8.252], [0.821, 7.923, 13.734], [8.198, 3.885, 9.352], [2.177, 0.62, 5.538], [10.296, 10.442, 8.82], [0.97, 6.929, 21.151], [3.667, 3.479, 10.84], [9.218, 2.228, 11.191], [8.821, 9.131, 5.461], [3.919, 3.954, 5.89], [5.776, 3.847, 7.938], [0.394, 7.495, 5.793], [2.238, 0.575, 7.146], [6.264, 9.827, 5.278], [5.704, 0.054, 11.042], [7.304, 8.705, 5.906], [3.233, 1.927, 10.977], [1.057, 6.05, 8.967], [0.083, 6.534, 13.298], [8.819, 0.16, 9.464], [6.198, 5.345, 10.039], [5.135, 9.51, 17.425], [2.737, 4.797, 10.836], [7.601, 5.665, 5.988], [6.919, 4.729, 8.742], [8.467, 0.801, 10.927], [2.045, 1.893, 12.085], [7.612, 5.646, 7.611], [3.671, 6.065, 10.43], [9.173, 5.46, 5.542], [8.689, 10.213, 12.097], [2.057, 3.175, 7.529], [10.387, 9.056, 5.949], [0.654, 9.761, 10.011], [5.102, 0.3, 5.934], [6.305, 5.213, 11.683], [5.566, 8.991, 8.284], [1.577, 4.695, 9.685], [1.359, 8.49, 10.694], [8.758, 3.752, 10.864], [7.103, 7.134, 5.451], [5.182, 4.719, 12.703], [1.957, 2.213, 5.116], [0.332, 5.077, 12.634], [1.336, 4.87, 5.632], [5.733, 9.57, 9.754], [6.602, 6.727, 12.128], [4.381, 0.872, 11.374], [0.604, 7.14, 10.112], [2.781, 1.48, 9.507], [6.874, 1.152, 10.861], [4.496, 3.178, 18.545], [9.114, 1.503, 14.258], [8.132, 1.966, 21.203], [0.967, 7.257, 23.26], [7.907, 8.176, 13.653], [1.252, 4.275, 20.829], [7.966, 5.892, 24.736], [9.717, 4.592, 24.364], [4.469, 2.008, 23.263], [4.469, 5.889, 24.732], [1.931, 0.906, 17.671], [6.804, 0.423, 15.194], [5.589, 7.541, 16.439], [7.694, 8.758, 19.588], [6.215, 9.841, 24.362], [6.219, 4.596, 24.363], [2.521, 7.144, 19.275], [6.454, 0.919, 20.545], [6.215, 8.368, 22.97], [4.395, 4.686, 19.95], [0.966, 2.006, 23.264], [4.946, 8.945, 14.922], [0.965, 8.697, 24.785], [7.965, 0.639, 24.739], [4.192, 8.434, 19.115], [9.584, 0.489, 20.609], [9.715, 9.843, 24.363], [2.718, 3.118, 22.978], [9.717, 3.118, 22.976], [7.964, 8.698, 24.782], [4.47, 3.448, 24.789], [7.973, 4.64, 21.063], [3.102, 3.572, 14.348], [5.87, 7.268, 18.686], [8.196, 0.468, 18.961], [4.463, 0.639, 24.734], [9.717, 8.368, 22.973], [2.717, 8.37, 22.972], [9.551, 3.044, 19.214], [7.966, 7.256, 23.257], [2.718, 5.832, 20.707], [7.396, 8.455, 16.216], [4.466, 7.257, 23.258], [2.718, 4.592, 24.365], [7.862, 4.89, 14.317], [0.967, 5.888, 24.733], [0.714, 1.986, 16.662], [6.202, 5.895, 20.448], [0.843, 1.628, 21.212], [0.942, 8.134, 17.374], [0.319, 7.54, 19.194], [4.466, 7.081, 21.031], [7.968, 3.449, 24.789], [9.893, 9.029, 20.085], [9.714, 5.84, 22.777], [10.12, 5.604, 19.123], [7.967, 2.006, 23.264], [4.505, 1.694, 21.147], [0.966, 3.446, 24.792], [2.709, 0.59, 22.778], [4.483, 6.335, 14.98], [2.717, 5.841, 22.778], [9.712, 0.59, 22.779], [2.691, 1.039, 20.67], [4.466, 8.697, 24.786], [6.214, 0.591, 22.778], [9.419, 1.702, 17.684], [2.878, 10.034, 19.414], [0.964, 0.638, 24.737], [6.218, 5.841, 22.775], [6.219, 3.119, 22.975], [2.715, 9.844, 24.363], [0.357, 0.672, 18.852], [4.704, 0.128, 15.768], [2.067, 2.091, 14.023], [3.542, 0.896, 14.148], [10.313, 8.999, 14.401], [6.618, 5.828, 16.263], [2.73, 2.272, 19.054], [3.947, 1.557, 16.926], [9.272, -0.004, 16.526], [2.517, 9.912, 16.334], [7.512, 4.073, 11.878], [8.434, 9.717, 14.99], [8.781, 7.495, 18.35], [4.566, 4.199, 16.862], [5.111, 4.576, 14.898], [-0.056, 3.874, 13.644], [6.122, 2.948, 14.76], [7.153, 5.011, 18.754], [7.887, 9.948, 21.187], [1.964, 7.718, 14.873], [7.558, 7.255, 20.949], [6.075, 9.457, 12.197], [9.701, 5.877, 16.24], [8.453, 5.509, 17.456], [5.721, 9.605, 19.932], [7.616, 8.344, 11.841], [3.561, 7.659, 17.082], [6.025, 2.148, 18.977], [9.81, 4.314, 20.803], [8.44, 3.203, 14.36]]}, "run_times": ["melt and quench of 2 cells with the learned potential PET-MAD, 64 runs (174 atoms): 2,227 to 6,177 s each on 4 vCPUs (AMD EPYC, Intel Xeon).", "r²SCAN relaxation, 127 runs (174 atoms): 573 to 6,241 s each on 16 vCPUs (AMD EPYC, Intel Xeon).", "HSE06 single point, 4 runs (174 atoms): 844 to 1,177 s each on 16 vCPUs (AMD EPYC)."]}